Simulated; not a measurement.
{"formula": "MgCd", "space_group": "Pmma", "property": "electric field gradients and quadrupole couplings", "method": {"name": "r²SCAN", "program": "dft", "known_error": "In our tests on 74 crystals, 83 quadrupole couplings of various elements lay typically 10% from the measured ones, and within 25% four times in five, though small ones can be far off."}, "notes": ["The gradients are for atoms at rest. Vzz is the tensor's principal value of largest size. A coupling is the size of eQVzz/h, for the isotope's tabulated quadrupole moment Q (Stone, IAEA, INDC(NDS)-0833, 2021)."], "caution": "Some of these results are doubtful; see the notes after them.", "structure": {"cell": {"a": 4.953, "b": 3.213, "c": 5.248}, "sites": [["Mg", "2e", 0.25, 0, 0.1828], ["Cd", "2f", 0.25, 0.5, 0.6796]], "relaxed_in": "r²SCAN", "starting_structure": "a measured one from the Crystallography Open Database"}, "values": {"sites": {"Mg": {"Vzz_1e21_V_per_m2": -0.09, "asymmetry": 0.53, "Vzz_axis": "along b (towards a neighbouring Mg)", "isotope": "25Mg", "quadrupole_coupling_size_MHz": 0.443, "highest_NQR_line_MHz": 0.127}, "Cd": {"Vzz_1e21_V_per_m2": 1.78, "asymmetry": 0.1}}}, "ground_state": {"method": "r²SCAN", "program": "dft", "energy_above_hull_meV_per_atom": 0, "magnetic_order": "none"}, "notes_on_the_results": {"notes": ["At Cd, a coarser mesh of k-points may change the gradient by up to a quarter, or by 0.04 × 10²¹ V/m² where it is small.", "The remaining notes are on the crystal's structure and ground state.", "Only estimates put some other structures of this formula higher, so one may still be lower. They rest on stored DFT results in the DFT code's r²SCAN."]}, "run_times": {"this_property": ["r²SCAN single point with electric field gradients, 2 runs (4 atoms): 9 s (4,752 k-points) and 14 s (11,520 k-points) on 16 vCPUs (AMD EPYC)."]}}